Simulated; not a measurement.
{"formula": "ZnCr(BO3)2", "space_group": "R-3", "property": "refractive index and optical absorption", "method": {"name": "r²SCAN+U by independent particles, moved to HSE06's gap, without excitons, local fields, phonons or spin–orbit coupling", "program": "dft", "known_error": "We have no test on magnets, and in our tests on 54 other crystals with direct gaps over 1.2 eV, it missed the refractive index measured below the gap by 3% on average."}, "notes": ["HSE06 can hold up moments and open a false gap in a compound that is really a metal, as many with one d electron or a mixed valence are.", "The onsets share the error of HSE06's gap. In our tests on 44 magnetic insulators of 3d metals, HSE06 missed the measured gap, mostly an edge of absorption, by 0.7 eV on average, and was usually too wide.", "Coordinates of k are in the reciprocal axes of the conventional cell.", "The remaining notes are on the crystal's structure and ground state.", "r²SCAN+U can choose the wrong magnetic order, or give one to a crystal that really has none."], "caution": "Some of these results are doubtful; see the notes after them.", "values": {"refractive_index_at_long_wavelengths": 2.3, "electronic_permittivity": 5.28, "refractive_index_at_589_nm": 3.18, "refractive_index_at_589_nm_by_polarisation": {"across c": 3.27, "along c": 2.99}, "birefringence_at_long_wavelengths": 0.114, "birefringence_at_589_nm": 0.281, "abbe_number": null, "onset_of_direct_absorption_at_1_per_μm_eV": 2.21, "onset_above_band_gap_eV": 0.42, "onset_of_direct_absorption_at_10_per_μm_eV": 2.21, "direct_absorption_at_589_nm_per_μm": 0, "efficiency_of_an_ideal_solar_cell_0.5_μm_thick_by_direct_absorption_percent": 14.1}, "structure": {"cell": {"a": 4.609, "c": 14.351}, "sites": [["Zn", "3a", 0, 0, 0], ["Cr", "3b", 0, 0, 0.5], ["B", "6c", 0, 0, 0.2445], ["O", "18f", 0.0199, 0.3081, 0.2452]], "relaxed_in": "r²SCAN+U (U = 1 eV on Cr)", "starting_structure": "a calculated one from the Open Quantum Materials Database"}, "ground_state": {"method": "r²SCAN+U", "program": "dft", "energy_above_hull_meV_per_atom": 71, "magnetic_order": "ferromagnetic"}, "notes_on_the_results": {"notes": ["Every transition is moved up by 1.54 eV, which makes the least direct gap 2.21 eV, as in HSE06. The band gap in HSE06 is 1.79 eV, and without phonons nothing is absorbed between the two.", "The transition across r²SCAN+U's least direct gap, at a point near k = (0.17, 0.13, 0.28), is weak: its Kane energy 2|p|²/m is 0.13 eV, as a mean over polarisations (0.20 across c and 0.00 along c). No transition at that point up to 3.0 eV higher has a mean Kane energy of 1 eV. But absorption is strong just above that gap, so the transition across the least direct gap doesn't describe the edge.", "Up to 9 eV, the mean ε₂, smoothed by 0.1 eV, has 5 peaks, of which the lowest in energy and the most prominent are 9.8 at 2.3 eV, 2.3 at 3.1 eV, 4.5 at 5.9 eV and 3.4 at 7.1 eV.", "The mean index doesn't rise from 656 nm to 486, where it is 2.72 and 1.34, so it has no Abbe number.", "Sunlight (AM1.5G) offers 19.9 mA/cm² above the band gap of 1.79 eV, of which a film 500 nm thick on a mirror, with no reflection at its front, absorbs 10.4 by direct transitions. With only the radiative loss of a perfect absorber with that gap, a film's efficiency would be 14.1%. With so indirect a gap a real film also absorbs with a phonon's help, as silicon does, and could be far more efficient. That is as uncertain as the absorption near the edge.", "The shift exceeds the gap that it corrects, so the strength of the absorption near the edge is uncertain. Where that absorption is strong, the index is uncertain too, even at long wavelengths. In a magnet one shift for all transitions is crude, and those within an ion's own shell, which colour many such crystals, are missing.", "The remaining notes are on the crystal's structure and ground state.", "In our tests on oxides of tetravalent or pentavalent Cr, so narrow a gap in r²SCAN with a U was typically a quarter of HSE06's. So it may be several times too narrow, though the only one that we could set against measurement was too wide."]}, "run_times": {"this_property": ["HSE06 single point with band energies (10 atoms, 98 k-points, bands at 6 k-points, spin-polarised): 19 s on 16 vCPUs (AMD EPYC).", "r²SCAN+U single point with independent-particle optics (10 atoms, 8×8×8 k-mesh, 64 bands, k·p interpolation between the k-points, spin-polarised): 19 s on 16 vCPUs (AMD EPYC).", "r²SCAN+U single point with independent-particle optics (10 atoms, 8×8×8 k-mesh, 1 k-point for the optics, 18 empty bands, spin-polarised): 19 s on 16 vCPUs (AMD EPYC).", "Together these used 15 vCPU-minutes."]}}